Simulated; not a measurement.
{"title": "Sn (adatom) + Ga (top layer) → Sn (top layer) + Ga (adatom), on GaSb(110), with its path", "sort": "an adatom's exchange into the top layer", "process": "epitaxy on GaSb from the vapour, or its doping, pretreatment or contamination", "equation": "Sn (adatom) + Ga (top layer) → Sn (top layer) + Ga (adatom)", "surface": "GaSb(110): unreconstructed, and the face of cleavage rather than the usual one of growth. It is clean. Before the step it holds one adatom, in the lowest place that was found outside the top layer. The displaced atom ends wherever the lowest path that was found leaves it, which needn't be its own lowest place.", "series": [{"series": "an adatom's exchange into the top layer, as the dopant changes (its sublattice: cation sites; crystal: GaSb; face: (110); cover: none)", "what_changes": "the dopant", "here": "Sn"}, {"series": "an adatom's exchange into the top layer, as the crystal changes (dopant: Sn; its sublattice: cation sites; face: (110); cover: none)", "what_changes": "the crystal", "here": "GaSb"}], "method": {"slab": "The slab has 5 atomic layers, and was built at the bulk's r²SCAN+rVV10 lattice constants. Its lowest layer is held, as is the underside's ending of H. The top's reconstruction and cover were chosen, and weren't tested against others. For this record DFT relaxed all but the 24 held atoms of the slab's 73 (Ga₃₀SnSb₃₀H₁₂), in a periodic cell of 12.95 by 12.21 Å at 90° (1.58 nm²) that is 25 Å high.", "dft": "Plane-wave PAW DFT in our DFT code, with a cutoff of 510 eV (around which the plane waves fade out), a 2×2 mesh of k-points shifted from Γ by 0.5 and 0.5 of a step, Gaussian smearing of 0.02 eV and a dipole correction. Structures were converged on r²SCAN+rVV10's own forces, to 0.03 eV/Å unless a doubt says otherwise, by our optimiser, in which a learned potential only chooses the next point. Each energy is then a single point with a search for lower electronic states, magnetic ones included. The values in HSE06-D3(BJ), rev-vdW-DF2 and RPBE are such single points on r²SCAN+rVV10's structures, and not those methods' own minima or saddles. RPBE has no dispersion term, so can put a state that dispersion binds, as it does a large adsorbed molecule, far too high.", "search": "Paths were searched with the potential PET-MAD (PET-MAD-S 1.6, learned from r²SCAN without spin), with D3(BJ) added. It relaxed 30 chains of images to 6 given ends, and found 30 paths, repeats included. 3 of the lowest paths were then tried in DFT. The record gives one that runs downhill from the gas if there is one, and otherwise the lowest, preferring those without side reactions. Each saddle has a negative curvature in DFT, and was followed down on both sides. A lower path, or another reaction altogether, may exist.", "zero_point_terms": "They are harmonic, from the vibrations of 6 atoms at and around the reacting bonds, with all the others held. Each is for r²SCAN+rVV10's own states, and needn't suit a method whose value is between others.", "warnings": "The optimiser's points go through the program's interface for dynamics, which can warn of a trajectory's energy whenever the search jumps to an unrelated structure. A real change of electronic state at a given structure shows against its single point, and is then listed as a doubt."}, "known_errors": ["This sort of step hasn't been checked against measurements. Where 17 of our saddles' energies from the gas were set against experiments, mostly for small molecules on silicon and metals, r²SCAN+rVV10 was off by 0.38 eV on average (70% of their mean size), and too low in 16. On the same structures the error was 0.30 eV (55%) in rev-vdW-DF2, 0.28 eV (51%) in RPBE.", "In 94 random steps of this kind, a second search with two to four times the tries found a path more than 0.1 eV lower, or one with no barrier, in 6, where barriers averaged 1.0 eV. Six slower ones hadn't ended, and neither search can find a mechanism that wasn't among its routes.", "On our structures, mostly of non-metals, VASP's single points repeated 133 of r²SCAN+rVV10's barriers to 0.008 eV on average (1% of their mean size), and 159 reaction energies to 0.012 eV (1%). A finer k-mesh moved such values by under 0.01 eV on average (under 1%), and by 0.17 eV at most.", "Energies are electronic ones, extrapolated to no smearing, with no zero-point, thermal or entropy terms and no spin–orbit coupling. They hold for this slab and coverage, and the slab's size wasn't varied for this case."], "reacting_bonds": {"site_and_mechanism": "the Sn adatom takes a top Ga atom's place, and pushes it out onto the surface"}, "outcome": "One saddle was found on the path.", "values": [{"quantity": "barrier", "definition": "The energy of the saddle less that of the surface before the step.", "eV": {"r²SCAN+rVV10": 1.05, "HSE06-D3(BJ)": 0.99, "rev-vdW-DF2": 0.85, "RPBE": 0.95}, "agreement": "The slab's 3 methods with dispersion span 0.20 eV, or 19% of r²SCAN+rVV10's value.", "zero_point_term_to_add_eV": {"r²SCAN+rVV10": -0.01}}, {"quantity": "reverse barrier", "definition": "The energy of the saddle less that of the path's end.", "eV": {"r²SCAN+rVV10": 1.15, "HSE06-D3(BJ)": 1.12, "rev-vdW-DF2": 1.04, "RPBE": 1.11}, "agreement": "The slab's 3 methods with dispersion span 0.11 eV, or 10% of r²SCAN+rVV10's value.", "zero_point_term_to_add_eV": {"r²SCAN+rVV10": -0.01}}, {"quantity": "reaction energy", "definition": "The energy of the path's end less that of the surface before the step. It's negative where the step releases energy. The product is the minimum in which this path ends, and may not be the lowest.", "eV": {"r²SCAN+rVV10": -0.1, "HSE06-D3(BJ)": -0.13, "rev-vdW-DF2": -0.19, "RPBE": -0.16}, "agreement": "The slab's 3 methods with dispersion agree on the sign, and span 0.09 eV. RPBE, without dispersion, has the same sign as r²SCAN+rVV10.", "zero_point_term_to_add_eV": {"r²SCAN+rVV10": 0.0}}], "rate_constants": {"about": "log₁₀ of rates in s⁻¹ over one saddle at one site, by harmonic transition-state theory. Each takes its method's energies, and r²SCAN+rVV10's quantum vibrations of the atoms that the zero-point terms cover, with those under 50 cm⁻¹ raised to that. The spread is that of the methods with dispersion. It isn't the whole error, since tunnelling, other paths, anharmonic motion and the other atoms' entropy are left out. None is given where a barrier is too low for the theory, or from a molecule that the method binds by under 3kT. They haven't been checked against measurements, and aren't rates of growth or etching.", "tables": [{"of": "From the surface before the step over the saddle.", "rates": [{"celsius": 400, "log10_per_second": {"r²SCAN+rVV10": 4.9, "HSE06-D3(BJ)": 5.4, "rev-vdW-DF2": 6.4, "RPBE": 5.6}, "spread_in_decades": 1.5}, {"celsius": 550, "log10_per_second": {"r²SCAN+rVV10": 6.3, "HSE06-D3(BJ)": 6.7, "rev-vdW-DF2": 7.6, "RPBE": 6.9}, "spread_in_decades": 1.3}, {"celsius": 700, "log10_per_second": {"r²SCAN+rVV10": 7.3, "HSE06-D3(BJ)": 7.7, "rev-vdW-DF2": 8.4, "RPBE": 7.8}, "spread_in_decades": 1.1}]}, {"of": "Backwards from the path's end over the saddle.", "rates": [{"celsius": 400, "log10_per_second": {"r²SCAN+rVV10": 4.1, "HSE06-D3(BJ)": 4.4, "rev-vdW-DF2": 5.0, "RPBE": 4.4}, "spread_in_decades": 0.9}, {"celsius": 550, "log10_per_second": {"r²SCAN+rVV10": 5.7, "HSE06-D3(BJ)": 5.9, "rev-vdW-DF2": 6.4, "RPBE": 5.9}, "spread_in_decades": 0.7}, {"celsius": 700, "log10_per_second": {"r²SCAN+rVV10": 6.8, "HSE06-D3(BJ)": 7.0, "rev-vdW-DF2": 7.4, "RPBE": 7.0}, "spread_in_decades": 0.6}]}]}, "states": {"about": "All of these are r²SCAN+rVV10's, unless a key names another method. An atom's number is its place in the cell, and a bonded neighbour is any atom within about 1.3 times the sum of the covalent radii, which at a saddle can be a mere contact. Energies count from the surface before the step, with any arriving gas far away. An imaginary wavenumber is from DFT's curvature along a direction that the optimiser's model gave, so its size is a lower limit. A slab's gap and edges are those of the whole thin slab at its k-points, surface states and underside included, so they aren't the material's own. Those points omit Γ, so they can overstate even the slab's gap, and serve only to compare states. The dipole is the whole cell's, and is positive where its positive end is on top.", "in_order": [{"state": "the surface before the step", "is": "a minimum", "energy_eV": 0.0, "bonded_neighbours_Å": {"Ga7": "Sb6 2.66, Sb19 2.66, Sb4 2.69, Sn73 2.80", "Sn73": "Ga7 2.80, Ga8 2.80, Sb4 3.21, Sb10 3.23"}, "bader_charges_e": {"Ga7": 0.19, "Sn73": 0.29}, "gap_eV": {"r²SCAN+rVV10": 1.05, "HSE06-D3(BJ)": 1.36}, "band_edges_from_the_vacuum_eV": {"r²SCAN+rVV10": {"highest_filled": -4.92, "lowest_empty": -3.87}, "HSE06-D3(BJ)": {"highest_filled": -5.02, "lowest_empty": -3.67}}, "dipole_e_Å": 0.14}, {"state": "the path's start", "is": "a minimum", "energy_eV": 0.0}, {"state": "the saddle", "is": "a saddle", "energy_eV": 1.05, "imaginary_wavenumber_per_cm": 64, "bonded_neighbours_Å": {"Ga7": "Sb6 2.71, Sb19 3.20, Sn73 2.75", "Sn73": "Ga7 2.75, Sb19 2.90, Sb4 2.92"}, "bader_charges_e": {"Ga7": 0.19, "Sn73": 0.39}, "gap_eV": {"r²SCAN+rVV10": 0.48, "HSE06-D3(BJ)": 0.71}, "dipole_e_Å": 0.04, "other_bonds_since_the_reactants": "Sb19–Sn73 formed, and Sb4–Ga7, Ga7–Sb19 and Ga8–Sn73 parted"}, {"state": "the path's end", "is": "a minimum", "energy_eV": -0.1, "bonded_neighbours_Å": {"Ga7": "Ga9 2.74, Sn73 2.84, Sb12 3.01", "Sn73": "Ga7 2.84, Sb19 2.85, Sb6 2.86, Sb4 2.90"}, "bader_charges_e": {"Ga7": 0.28, "Sn73": 0.17}, "gap_eV": {"r²SCAN+rVV10": 1.28, "HSE06-D3(BJ)": 1.59}, "dipole_e_Å": 0.12, "other_bonds_since_the_reactants": "Sb6–Sn73, Ga7–Ga9, Ga7–Sb12 and Sb19–Sn73 formed, and Sb4–Ga7, Sb6–Ga7, Ga7–Sb19, Ga8–Sn73 and Sb10–Sn73 parted"}]}, "structures": {"about": "Positions in Å of the reacting groups and the atoms that hold them, with the vacuum along +z. The slab is periodic in its plane, so two bonded atoms may be printed a cell apart. The minima and saddles are r²SCAN+rVV10's.", "the path's start": "Sb4 2.15 4.16 16.21; Sb6 -2.11 4.37 16.38; Ga7 0.06 5.84 15.91; Ga8 4.24 5.83 15.90; Ga9 -4.32 5.60 15.64; Sb10 2.16 10.31 16.12; Sb12 -2.19 10.32 16.29; Sb19 0.00 7.50 13.83; Sn73 2.15 7.24 17.13", "the saddle": "Sb4 2.09 4.36 16.35; Sb6 -2.33 4.01 16.36; Ga7 -1.92 6.68 16.17; Ga8 4.26 5.53 15.54; Ga9 -4.42 5.35 15.54; Sb10 2.15 10.34 16.21; Sb12 -2.17 10.38 16.28; Sb19 0.04 7.57 13.80; Sn73 0.80 6.97 16.53", "the path's end": "Sb4 2.15 4.33 16.39; Sb6 -2.18 4.13 16.24; Ga7 -2.50 7.50 16.99; Ga8 4.33 5.60 15.62; Ga9 -4.23 5.73 15.81; Sb10 2.18 10.32 16.28; Sb12 -2.16 10.37 16.15; Sb19 -0.01 7.51 13.80; Sn73 -0.12 6.12 16.28"}, "run_times": ["relaxations with the learned potential PET-MAD and D3(BJ), 5 runs (73 atoms): 45 to 85 s each on 8 vCPUs (AMD EPYC).", "r²SCAN+rVV10 relaxation in our DFT code, with the learned potential PET-MAD choosing the steps, 5 runs (73 atoms): 62 to 160 s each on 16 vCPUs (AMD EPYC).", "r²SCAN+rVV10 single point in our DFT code, with a search for lower electronic states, 8 runs (73 atoms): 167 to 303 s each on 16 vCPUs (AMD EPYC, Intel Xeon).", "search for the step's paths with the learned potential PET-MAD and D3(BJ) (73 atoms): 2,329 s on 16 vCPUs (AMD EPYC).", "r²SCAN+rVV10 search for saddles and their ends in our DFT code, with the learned potential PET-MAD choosing the steps (73 atoms): 1,272 s on 16 vCPUs (AMD EPYC).", "rev-vdW-DF2 single point in our DFT code, with a search for lower electronic states (73 atoms): 182 s on 16 vCPUs (AMD EPYC).", "RPBE single point in our DFT code, with a search for lower electronic states (73 atoms): 114 s on 16 vCPUs (AMD EPYC).", "HSE06-D3(BJ) single point in our DFT code, with a search for lower electronic states (73 atoms): 33 s on one H200.", "rev-vdW-DF2 single points on 2 structures in our DFT code, with a search for lower electronic states (73 atoms): 334 s on 16 vCPUs (AMD EPYC).", "RPBE single points on 2 structures in our DFT code, with a search for lower electronic states (73 atoms): 283 s on 16 vCPUs (AMD EPYC).", "HSE06-D3(BJ) single points on 2 structures in our DFT code, with a search for lower electronic states (73 atoms): 43 s on one H200.", "r²SCAN+rVV10 force constants by finite differences in our DFT code, 3 runs (73 atoms): 630 to 976 s each on 16 vCPUs (AMD EPYC, Intel Xeon)."]}